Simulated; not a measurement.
{"formula": "PbTe", "space_group": "Fm-3m", "property": "spin–orbit splittings at the band edges", "method": {"name": "r²SCAN with spin–orbit coupling", "program": "dft", "known_error": "In our tests on 11 semiconductors with no atom heavier than tellurium, r²SCAN's split-off energies were typically 5% under the measured ones (in Carrier and Wei, arXiv:cond-mat/0403409), while its gaps are usually too narrow, and its spin splittings have had only one test against measurement (Sakano et al., arXiv:1205.3005)."}, "notes": ["The bands, and so the gap, were made self-consistent with spin–orbit coupling, with no atom moved.", "The crystal has an inversion, which with time reversal keeps every level twofold, so no band's spins are split.", "The remaining notes are on the crystal's structure and ground state.", "The ground state's two gaps alone don't show whether spin–orbit coupling has inverted the bands.", "Without spin–orbit coupling, the gap in r²SCAN+rVV10 of a compound of Pb, Bi or Po can be far wider than the real one, as it is in PbTe and Bi₂Te₃.", "With spin–orbit coupling a gap in r²SCAN+rVV10 is usually too narrow, unless the bands are inverted, so it needn't be nearer the real one than the gap without."], "caution": "Some of these results are doubtful; see the notes after them.", "structure": {"cell": {"a": 6.49}, "sites": [["Pb", "4a", 0, 0, 0], ["Te", "4b", 0.5, 0.5, 0.5]], "relaxed_in": "r²SCAN+rVV10", "starting_structure": "a calculated one from the Materials Project"}, "values": {"r²SCAN_gap_without_the_coupling_eV": 1.05, "r²SCAN_gap_with_the_coupling_eV": 0.1, "valence_top_at": "L", "conduction_bottom_at": "L", "valence_spin_splitting_meV": 0, "valence_spin_splitting_coefficient_α_eV_Å": 0, "conduction_spin_splitting_meV": 0, "conduction_spin_splitting_coefficient_α_eV_Å": 0}, "measured": ["The measured band gap is 0.19 eV, at 4 K, taken here to be of the form with space group Fm-3m (quoted by Romero et al., arXiv:0808.3152, 2008).", "A measured gap includes the effects of vibrations and of spin–orbit coupling, which usually narrow it, and an optical one is lower again by the exciton's binding. Where the gap is indirect, a value that isn't said to be direct or indirect may be the lowest direct gap.", "Measured: band gap 0.32 eV (298 K).", "Measured: band gap 0.31 eV (rock salt, 300 K).", "Measured: band gap 0.19 eV (rock salt, 4 K, earlier experiment)."], "ground_state": {"method": "r²SCAN+rVV10", "program": "dft", "energy_above_hull_meV_per_atom": 0, "magnetic_order": "none"}, "notes_on_the_results": {"notes": ["In so narrow a gap the coupling may have inverted the bands, which this calculation doesn't check.", "Without the coupling, the valence edge at L has three levels within 984 meV. With it, the second pair of levels there lies 846 meV lower than the first, and the third 1.44 eV lower. The closest fit to one threefold level has a split-off energy of 752 meV. That doesn't count as a value, since levels so far apart may be unrelated, and fit by chance.", "Without the coupling, the conduction edge at L has three levels within 400 meV. With it, the second pair of levels there lies 1.37 eV higher than the first, and the third 1.77 eV higher. The closest fit to one threefold level has a split-off energy of 1.53 eV. That doesn't count as a value, since levels so far apart may be unrelated, and fit by chance.", "The remaining notes are on the crystal's structure and ground state.", "The crystal's relaxation began in space group Pnma with 8 atoms in the primitive cell, and ended within 0.03 Å of the higher symmetry of space group Fm-3m."]}, "run_times": {"this_property": ["r²SCAN single point, 2 runs (2 atoms): 2 s (5×5×5 k-mesh) and 3 s (8×8×8 k-mesh) on 4 vCPUs.", "r²SCAN single point with band energies, 2 runs (2 atoms, 5×5×5 k-mesh): 1 s (bands at 13 k-points) and 3 s (bands at 47 k-points) on 4 vCPUs (AMD EPYC).", "r²SCAN+SOC single point with band energies (2 atoms, 5×5×5 k-mesh, with a search for the band edges): 20 s on 4 vCPUs (AMD EPYC).", "Together these used 1.9 vCPU-minutes."]}}